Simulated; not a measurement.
{"formula": "La3Ga3Al", "space_group": "C2/m", "property": "electric field gradients and quadrupole couplings", "method": {"name": "r²SCAN", "program": "dft", "known_error": "In our tests on 74 crystals, none a known magnet or with a U, 83 quadrupole couplings lay typically 10% from the measured ones, but small ones can be far off, and in four salts with nearly degenerate d orbitals Fe's Mössbauer splittings were mostly 1.6 to 3 times too large."}, "notes": ["The gradients are for atoms at rest. Vzz is the tensor's principal value of largest size. A coupling is the size of eQVzz/h, for the isotope's tabulated quadrupole moment Q (Stone, IAEA, INDC(NDS)-0833, 2021). A site's number counts its element's sites in the structure's order.", "The gradients are those of the magnetic state, whose order, uneven filling of the orbitals or slight distortion can give a site a gradient or an asymmetry that the structure's symmetry forbids. Where it makes a site's atoms differ, the largest is given. An NQR line leaves out the hyperfine field of that order, which would split it.", "The remaining notes are on the crystal's structure and ground state.", "r²SCAN can give a metal moments that are too large, or that the real one lacks, and can choose the wrong order."], "caution": "Some of these results are doubtful; see the notes after them.", "structure": {"cell": {"a": 11.666, "b": 4.501, "c": 14.777, "beta": 109.94}, "sites": [["La", "4i", 0.0222, 0, 0.3853], ["La", "4i", 0.1053, 0, 0.9217], ["La", "4i", 0.242, 0, 0.2251], ["Ga", "4i", 0.3477, 0, 0.4565], ["Ga", "4i", 0.4003, 0, 0.9243], ["Ga", "4i", 0.4629, 0, 0.7683], ["Al", "4i", 0.2704, 0, 0.6084]], "relaxed_in": "r²SCAN", "starting_structure": "a calculated one from the Alexandria database"}, "values": {"sites": {"La1": {"Vzz_1e21_V_per_m2": 7.18, "asymmetry": 0.79, "isotope": "139La", "quadrupole_coupling_size_MHz": 35.8, "highest_NQR_line_MHz": 7.15}, "La2": {"Vzz_1e21_V_per_m2": -2.47, "asymmetry": 0.52, "isotope": "139La", "quadrupole_coupling_size_MHz": 12.3, "highest_NQR_line_MHz": 2.56}, "La3": {"Vzz_1e21_V_per_m2": -3.41, "asymmetry": 0.11, "isotope": "139La", "quadrupole_coupling_size_MHz": 17.0, "highest_NQR_line_MHz": 3.64}, "Ga1": {"Vzz_1e21_V_per_m2": 5.38, "asymmetry": 0.67, "isotope": "69Ga", "quadrupole_coupling_size_MHz": 22.3, "highest_NQR_line_MHz": 11.9}, "Ga2": {"Vzz_1e21_V_per_m2": 2.97, "asymmetry": 0.96, "isotope": "69Ga", "quadrupole_coupling_size_MHz": 12.3, "highest_NQR_line_MHz": 7.02}, "Ga3": {"Vzz_1e21_V_per_m2": 2.77, "asymmetry": 0.9, "isotope": "69Ga", "quadrupole_coupling_size_MHz": 11.4, "highest_NQR_line_MHz": 6.44}, "Al": {"Vzz_1e21_V_per_m2": 0.38, "asymmetry": 0.49, "Vzz_axis": "at 42° to its shortest bond (to Ga)", "isotope": "27Al", "quadrupole_coupling_size_MHz": 1.33, "highest_NQR_line_MHz": 0.384}}}, "ground_state": {"method": "r²SCAN", "program": "dft", "energy_above_hull_meV_per_atom": 21, "magnetic_order": "ferromagnetic"}, "notes_on_the_results": {"notes": ["By Löwdin's projections, Al's p orbital along the axis of Vzz holds 0.69 electrons, and the two across it 0.72 each on average. These counts move charge from anions to cations, so they compare only between sites with like neighbours, and to about 0.03 electron. In our tests an imbalance of under 0.2 electron followed the gradient poorly.", "At La1, La2, La3, Ga1, Ga2 and Ga3, a coarser mesh of k-points may change the gradient by up to a quarter, or by 0.04 × 10²¹ V/m² where it is small.", "Where the asymmetry is near 1, Vzz's sign and axis say little."]}, "run_times": {"this_property": ["r²SCAN single point with electric field gradients, 2 runs (14 atoms, spin-polarised): 65 s (288 k-points) and 1.8 min (576 k-points) on 16 vCPUs (AMD EPYC).", "r²SCAN single point (14 atoms, 288 k-points, spin-polarised): 88 s on 16 vCPUs (AMD EPYC).", "Together these used 70 vCPU-minutes."]}}